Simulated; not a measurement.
{"series": "Selective deposition: TiCl₄ [titanium tetrachloride], after each inhibitor, on two surfaces. The first is bare TiN(100), and the second is amorphous SiO₂ with 4.1 OH per nm²", "what_changes": "the inhibitor", "about": "These values are gathered from the members' own records, and the series may have further members that aren't given here. A pair of members is compared in the methods that have both. The methods disagree on it if two put it in opposite orders, each by more than any stated margin, and it's otherwise too close to tell if one is within that margin. Signs are counted likewise. A percentage is null where the mean size is within the margin. Agreement between methods doesn't show that they're right.", "quantities": [{"quantity": "the inhibitor's binding energy on the first clean surface less that on the second, in eV, which is negative where the first binds it more strongly", "methods_and_checks": ["Plane-wave PAW DFT, on periodic slabs. Learned potentials quenched any glass and proposed the poses and paths, and r²SCAN+rVV10 refined the lowest, so it gives the structures, bond lengths and charges. The other functionals' energies are single points on those structures, with hybrids only where the slab has a gap. A lower pose or path may exist, and only a few sorts of first reaction were searched. This method's transition states missed our check against measurements: r²SCAN+rVV10 put 18 of 19, mostly of small molecules on silicon and metals, lower against the gas than experiments do, and was off by 0.38 eV on average (76% of their mean size, or 3.7 decades in a rate at 250 °C), and rev-vdW-DF2 by 0.30 eV (59%). A second check judged r²SCAN+rVV10's mean errors by pass marks that we fixed beforehand. Its measurements are mostly of small molecules, and its desorptions mostly of weakly bound ones, near 200 K. The 55 free-energy barriers to desorption from metals were 22% off, mostly too high, which passes, but is no better than guessing one value for all (rev-vdW-DF2 was 30% off, mostly too low, and misses). Without Au and Ag r²SCAN+rVV10's error is 32%, which would miss. The 31 on bare oxides and graphite were 18% off, which passes (rev-vdW-DF2 was 29% off, and misses). The 20 prefactors of desorption were 1.5 decades off, mostly too high, which only just passes, but is no better than guessing one value for all. The 16 free-energy barriers to a first reaction on metals were 26% off, mostly too low, which misses (rev-vdW-DF2 was 26% off, mostly too low, and misses). The 14 free-energy barriers to a layer's decomposition on metals were 51% off, mostly too high, which misses, and is no better than guessing one value for all (rev-vdW-DF2 was 50% off, and misses). The worst was four times too high, in a perfect layer that left its fragments no free site, and 3 more layers gave no value. The 10 chances that a precursor reacts at a collision were 4.2 decades off, too high in 8, which misses, and is no better than guessing one value for all (rev-vdW-DF2 was 4.0 decades off, too high in 8, and misses). About half of those references are our estimates from the dose that saturates a face, whereas the calculation is for its best site. The 12 chances that H₂ or CH₄ reacts at a collision with a metal were 1.6 decades off, too high in 12, which passes (rev-vdW-DF2 was 1.0 decades off, too high in 10, and passes). The 43 full layers' densities were 27% off, which misses. On metals the outcome was right for 42 of 43 molecules that react on heating, and 18 of 27 that leave whole, which misses. Another 5 of its slowest cases hadn't ended. No rate was checked for a precursor of Mo, Ru or Hf, on a native oxide, or for any precursor on a layer. These are calculated steps on ideal slabs, and no forecast of whether or where a film grows, even where the methods agree. A rule that we built on such steps called 22 of 50 published cases of selective deposition rightly (44%), where always saying “no selectivity” gets 25."], "members": [{"member": "AcOH [acetic acid]", "note": "Its binding on TiN(100) has these doubts. The program warned of the electronic state or energy of the bound molecule (density in vacuum).", "r²SCAN+rVV10": -0.11, "rev-vdW-DF2": 0.0, "optB88-vdW": 0.07}, {"member": "SiMe₂(NMe₂)₂ [bis(dimethylamino)dimethylsilane]", "r²SCAN+rVV10": -0.13, "rev-vdW-DF2": 0.06, "optB88-vdW": 0.05}], "agreement": {"margin": 0.05, "all methods": {"on_each_member's_sign": {"agree": 0, "disagree": 2}, "on_each_pair's_order": {"agree": 0, "disagree": 0, "too_close_to_tell": 1}}, "rev-vdW-DF2 against r²SCAN+rVV10": {"on_each_member's_sign": {"agree": 0, "disagree": 1, "too_close_to_tell": 1}, "on_each_pair's_order": {"agree": 0, "disagree": 0, "too_close_to_tell": 1}, "mean_difference": 0.15, "mean_absolute_difference_as_percent_of_the_mean_size": 125.0, "mean_absolute_difference_in_changes_between_members_as_percent_of_their_mean_size": null}, "optB88-vdW against r²SCAN+rVV10": {"on_each_member's_sign": {"agree": 0, "disagree": 1, "too_close_to_tell": 1}, "on_each_pair's_order": {"agree": 0, "disagree": 0, "too_close_to_tell": 1}, "mean_difference": 0.18, "mean_absolute_difference_as_percent_of_the_mean_size": 150.0, "mean_absolute_difference_in_changes_between_members_as_percent_of_their_mean_size": null}}}]}